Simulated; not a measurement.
{"formula": "Ti3MnAl2", "space_group": "Cmmm", "property": "Bader charges", "method": {"name": "r²SCAN, with Bader's analysis of the density", "program": "our DFT code", "known_error": "In our tests on over 100 crystals, our DFT code's and VASP's mean charges of an element differed by 0.01 e in the median, and by about 0.3 e at most, in perchlorates, where our DFT code's match a calculation with all the electrons."}, "notes": ["Sites are numbered by element in the order of the structure's list, and are given only where an element's atoms differ by 0.05 e or more.", "A Bader charge is not an oxidation state: in a salt it's usually smaller, and in an alloy it also counts how the atoms share the space.", "Our own script averages the atoms' charges, and gives any maximum of the density on a bond between two like atoms of a non-metal or metalloid to those atoms.", "Electrons between the atoms, as in an electride, count as an atom's unless the density has a maximum there."], "caution": "The crystal's structure or ground state is in some doubt; see the notes after the results.", "structure": {"cell": {"a": 4.423, "b": 13.212, "c": 6.165}, "sites": [["Ti", "4k", 0, 0, 0.2409], ["Ti", "8n", 0, 0.3268, 0.2309], ["Mn", "4i", 0, 0.1633, 0], ["Al", "2b", 0.5, 0, 0], ["Al", "2c", 0.5, 0, 0.5], ["Al", "4j", 0, 0.1644, 0.5]], "relaxed_in": "r²SCAN", "starting_structure": "a calculated one from the Alexandria database"}, "values": {"mean_charges_e": {"Ti": 0.97, "Mn": -1.32, "Al": -0.79}, "charges_of_unlike_sites_e": {"Al1": -0.75, "Al2": -0.81, "Al3": -0.81}, "mean_basin_volumes_Å3": {"Ti": 11.6, "Mn": 18.1, "Al": 18.5}}, "ground_state": {"method": "r²SCAN", "program": "our DFT code", "energy_above_hull_meV_per_atom": 96, "magnetic_order": "ferrimagnetic"}, "notes_on_the_results": {"notes": ["The remaining notes are on the crystal's structure and ground state.", "DFT often gives a metal weak moments that the real one lacks, so this one's may not be real."]}, "run_times": {"this_property": ["Our DFT code, r²SCAN single point with Bader charges (12 atoms, 480 k-points, spin-polarised): 48 s on 16 vCPUs (AMD EPYC)."]}}